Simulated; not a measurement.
{"formula": "AgIrTeO6", "space_group": "P-31c", "property": "magnetic ordering temperature, exchange couplings and magnons", "method": {"name": "r²SCAN linear response, with a classical Monte Carlo", "program": "The DFT code and UppASD 6.0.2", "known_error": "On insulators it came within a fifth of the measured ordering temperature for 10 of 16 in our first test, but within a quarter for only 3 of 11 in a second, where it gave 0.5 to 5 times the measured one."}, "notes": ["These values belong to the calculated collinear order, which may well not be the real one, and another order would have others.", "The spins are turned slightly, with all the electrons free to relax, and the energy is mapped on E = −Σ J e·e over pairs of unit vectors, so a positive J favours parallel spins.", "The magnons are from linear spin-wave theory without anisotropy.", "The response is on a k-mesh of 147 points, with 192 empty bands and a smearing of 0.05 eV.", "The Curie–Weiss temperature is much rougher than an ordering temperature, and can have the wrong sign where couplings compete.", "A coupling's neighbours are the number of such pairs that an atom of its first site has, on average.", "With the same couplings, quantum spins S would have mean-field and Curie–Weiss temperatures (S + 1)/S times as large as these classical ones.", "The values leave out spin–orbit coupling.", "The remaining notes are on the crystal's structure and ground state.", "The magnetic orders were compared without spin–orbit coupling, which is strong on Ir, and can change which is lowest.", "r²SCAN can choose the wrong magnetic order, or give one to a crystal that really has none."], "caution": "Some of these results are doubtful; see the notes after them.", "values": {"neel_temperature_K": 99, "mean_field_temperature_K": 130, "curie_weiss_temperature_K": -56, "model_keeps_the_order": true, "magnon_bandwidth_meV": 54, "fastest_magnon_speed_km_per_s": 20, "slowest_magnon_speed_km_per_s": 11, "mean_spins_with_what_they_induce_μB": {"Ir": 1.79}, "chief_couplings": [{"pair": "Ir–Ir", "distance_Å": 5.22, "neighbours": 6, "spins": "parallel", "J_meV": 2.54}, {"pair": "Ir–Ir", "distance_Å": 5.76, "neighbours": 6, "spins": "opposed", "J_meV": -3.13}, {"pair": "Ir–Ir", "distance_Å": 7.77, "neighbours": 6, "spins": "opposed", "J_meV": -0.82}, {"pair": "Ir–Ir", "distance_Å": 9.05, "neighbours": 6, "spins": "parallel", "J_meV": -1.34}, {"pair": "Ir–Ir", "distance_Å": 10.45, "neighbours": 6, "spins": "parallel", "J_meV": 0.23}]}, "structure": {"cell": {"a": 5.224, "c": 9.811}, "sites": [["Ag", "2b", 0, 0, 0], ["Ir", "2c", "1/3", "2/3", 0.25], ["Te", "2d", "2/3", "1/3", 0.25], ["O", "12i", -0.0008, 0.3734, 0.1404]], "relaxed_in": "r²SCAN", "starting_structure": "a calculated one from the Alexandria database"}, "ground_state": {"method": "r²SCAN", "program": "dft", "energy_above_hull_meV_per_atom": 22, "magnetic_order": "antiferromagnetic", "kind_of_order_is_decided_in_this_method": false}, "notes_on_the_results": {"notes": ["In this calculation it is an insulator. That is judged on a k-mesh, between whose points so narrow a gap may close. The moment on O (0.10 μB) counts as induced, and not as a spin.", "All of one atom's couplings add up to: Ir +33.6 meV. In such a sum each counts as positive where it favours this order. The model fades them out between 7 and 14 Å, and each sum is of the faded ones, though the chief couplings are given whole. In the model, parallel spins lie 24 meV per spin above this order, with the structure held.", "In the model this order is stable against every small turn, so no spiral, canting or other order lies lower.", "In our tests this response put near neighbours' couplings up to about 4 meV too far in favour of the order that it started from. With couplings as weak as these, that can decide whether the order is stable, and raise its temperature and its magnons' energies and speeds.", "The remaining notes are on the crystal's structure and ground state.", "The magnetic order is undecided, since the states that were compared may fill their orbitals differently.", "Without a U, the gap in r²SCAN of a compound with moments on an open d shell can be several times too narrow."]}, "run_times": {"this_property": ["r²SCAN single point (18 atoms, 60 k-points, spin-polarised, light settings): 30 s on 4 vCPUs (AMD EPYC).", "r²SCAN single point with exchange couplings (18 atoms, 147 k-points, spin-polarised): 6.7 min on 16 vCPUs (AMD EPYC).", "UppASD, classical Heisenberg Monte Carlo temperature scan with the model's ground state and spin waves (2 spins and 98 couplings per cell, supercells of some thousands of spins): 18 s on 16 vCPUs (Intel Xeon).", "Together these used 1.9 vCPU-hours."]}}